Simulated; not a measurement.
{"material": "amorphous Ta₆₈Zr₁₈Al₁₄ oxide", "nominal_atomic_percent": {"Al": 4.28, "O": 69.42, "Ta": 20.8, "Zr": 5.5}, "how_its_cells_were_made": "The learned potential PET-MAD-S 1.6 cooled 6 melts of about 100 atoms (starting temperature 4100 to 4500 K) at 90 to 99 K/ps, with its pressure corrected to DFT's, to 45% of their starting temperature, and then to 300 K in a few ps. VASP, in r²SCAN+rVV10 without spin, then relaxed each glass's atoms and volume at 0 K. Springs kept the hot anions from pairing. So fast a quench leaves more disorder than a real glass has, and the composition may really crystallise or unmix.", "cells": 6, "density": {"method": "The volume that VASP's r²SCAN+rVV10 gave after the learned potential's quench.", "known_error": "It was 4% from the measured density (root mean square) in 45 oxide glasses and dense films.", "g_per_cm3": 6.88}, "thermal_conductivity": {"method": "Calculated by the harmonic theory of Allen and Feldman, in r²SCAN+rVV10 without spin, by our plane-wave PAW DFT code. That relaxed each cell's atoms again at its volume, to 0.003 eV/Å, and found its force constants by perturbation theory, at 500 eV and Γ. They were interpolated to 4×4×4 wavevectors, with the long-ranged forces of the Born charges. A mode's diffusivity sums its couplings to the others by the heat flux, and we gave that sum's delta function a Gaussian's standard deviation of 1.1 to 1.2 meV, which is four spacings of the lower half of the modes. The modes have Bose–Einstein statistics, and the structure is frozen at every temperature. Anharmonicity, the long free paths of sound waves, any electrons' heat and a film's interfaces are left out.", "known_error": "It usually reads low, and it failed its check on films. For about 55 bulk oxide glasses at room temperature, it gave a median 0.8 of the measured value, and 0.65 to 1.1 for eight in ten. About a quarter of those were measured as diffusivities, which we multiplied by our own heat capacities. For 19 oxide and nitride films the median was 0.8 too, but that range was 0.5 to 1.6, and it predicted the changes between one laboratory's films no better than assuming none. In–Zn and In–Ga–Zn oxides read 0.45 to 0.75, and no oxide of Hf or Zr could be checked. Other temperatures are nearly unchecked, and the cold values can be much lower still, as Si₃N₄'s was at 100 K.", "numerical_tests": "In tests on three to fourteen oxide cells each, other k-points, a higher cutoff or HSE06 moved the value at 300 K by under 2%. Twice the atoms moved Al₂O₃'s by 2%, and SiO₂'s by −1 ± 8%. VASP's force constants, with our own sum, agreed within 3% in two cells.", "cautions": ["Some of these results are doubtful; see the notes after them."], "at_300_k_w_per_m_k": 0.739, "its_standard_error_over_the_cells": 0.02, "by_cell_at_300_k_w_per_m_k": {"1": 0.674, "2": 0.815, "3": 0.718, "4": 0.685, "5": 0.798, "6": 0.743}, "thermal_diffusivity_at_300_k_mm2_per_s": 0.324, "by_temperature_w_per_m_k": {"100 K": 0.376, "150 K": 0.511, "200 K": 0.61, "250 K": 0.684, "300 K": 0.739, "400 K": 0.812, "500 K": 0.855, "600 K": 0.882}, "notes_on_the_results": {"cautions": ["In cells 1, 2 and 5, some interpolated modes away from Γ are imaginary, and are left out."]}}, "minimum_thermal_conductivity": {"method": "Cahill and Pohl's formula, for comparison, with the speeds of sound from Voigt's averages of VASP's r²SCAN+rVV10 elastic constants. For those a learned potential proposed how the ions follow a strain.", "known_error": "For about 75 oxides and nitrides, the value at 300 K was a median 1.0 times the measured one, and 0.7 to 1.6 for eight in ten. Such cells' Young's moduli average about a fifth under the measured ones, so the speeds are probably a tenth low.", "longitudinal_and_transverse_speeds_km_per_s": [4.34, 2.34], "at_300_k_w_per_m_k": 0.82, "at_high_temperature_w_per_m_k": 0.9}, "thermodynamics": {"method": "Our harmonic sums over the same r²SCAN+rVV10 modes of our DFT code, at constant volume.", "known_error": "They weren't checked against measurements. They leave out anharmonicity, expansion, the glass transition and the configurational entropy.", "heat_capacity_j_per_g_k": {"100 K": 0.138, "150 K": 0.206, "200 K": 0.259, "250 K": 0.3, "300 K": 0.331, "400 K": 0.373, "500 K": 0.397, "600 K": 0.413}, "vibrational_entropy_at_300_k_j_per_k_and_mole_of_atoms": 19.3, "zero_point_energy_mev_per_atom": 73.7}, "vibrations": {"method": "Our sums over the same harmonic r²SCAN+rVV10 modes and Allen–Feldman diffusivities of our DFT code, with the cells pooled. A participation ratio is 1 where all atoms share a mode's energy equally.", "known_error": "They weren't checked against measurements. In four cells of various glasses, VASP's wavenumbers agreed within about 5 cm⁻¹ (root mean square). So small a cell describes the lowest band poorly, and overstates a localised mode's participation ratio.", "columns": ["per cent of the modes", "their mean diffusivity in mm²/s", "per cent of the conductivity at 300 K", "their mean participation ratio at Γ", "per cent of the infrared intensity at Γ, by the Born charges of every cell"], "by_wavenumber_per_cm": {"0 to 100": [9.6, 0.545, 21.9, 0.24, 0.7], "100 to 200": [17.0, 0.366, 25.3, 0.35, 4.0], "200 to 300": [16.4, 0.306, 18.9, 0.39, 10.9], "300 to 400": [14.0, 0.274, 12.9, 0.37, 15.8], "400 to 500": [11.6, 0.222, 7.6, 0.29, 12.7], "500 to 600": [9.0, 0.199, 4.4, 0.21, 16.1], "600 to 700": [7.9, 0.245, 3.8, 0.2, 18.4], "700 to 800": [5.5, 0.286, 2.5, 0.21, 12.0], "800 to 900": [4.7, 0.333, 1.9, 0.2, 5.5], "900 to 1000": [3.8, 0.203, 0.7, 0.12, 3.7], "1000 to 1100": [0.6, 0.045, 0.0, 0.05, 0.2]}}, "dielectric_response": {"method": "Perturbation theory in r²SCAN+rVV10 by our DFT code, on a shifted 2×2×2 mesh, with the ions' part from the harmonic modes at Γ. One soft mode can dominate that part in a cell, so these are medians over every cell.", "known_error": "These weren't themselves checked against measurements. In 356 oxide cells both constants were a median 2% above those of a method in VASP, whose static constant erred by about 25% against measured oxides. That one was 1.6 to 1.8 times too high for five of nine films with much La or Zr, and only 0.4 to 0.6 of the four highest measured constants, those of Nb₂O₅, SrTa₂O₆, LaLuO₃ and a bismuth borate.", "electronic_dielectric_constant": 4.22, "static_dielectric_constant": 18.6, "mean_born_charges_e": {"Al": 3.28, "O": -2.4, "Ta": 5.91, "Zr": 5.41}}, "run_times": ["r²SCAN+rVV10 relaxation, perturbation theory with a field and Allen–Feldman sums in our DFT code, 6 runs (98 to 102 atoms): 357 to 662 s each on 16 vCPUs (AMD EPYC)."]}